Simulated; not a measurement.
{"formula": "Sr2Nb2O7", "space_group": "Cmc2_1", "property": "relaxed structure and ground state", "method": {"name": "HSEsol", "program": "dft", "in_general": "The crystal is relaxed with density functional theory in a plane-wave PAW code, using HSEsol, a hybrid of PBEsol with a quarter of exact exchange at short range, with spin. DFT starts from a learned potential's guess (PET-MAD or PET-OMat) where that lies near the starting structure, and from the starting structure too where the guess goes far. A few collinear magnetic orders are tried wherever a moment survives, and the relaxation keeps the starting symmetry unless such an order lowers it. All this is at 0 K, for perfectly ordered crystals, without zero-point energy, spin–orbit coupling, a Hubbard U or long-range dispersion forces. Here r²SCAN relaxes each crystal first and searches its magnetic orders. HSEsol then relaxes it again on a coarser k-mesh, and its energy is corrected to the usual mesh by the change that r²SCAN shows between the two. In HSE06, where we tested it, that leaves an error of about 2 meV per atom in an insulator, and up to 20 in a metal. Where both functionals give a crystal no moments and a gap of over 0.15 eV, and r²SCAN shows that the coarser mesh displaces its structure, that is corrected in the same way.", "caveats": ["HSEsol keeps HSE06's screening length, which HSE06's authors chose partly by its agreement with 13 solids' measured band gaps, and this crystal may have been among them."]}, "structure": {"cell": {"a": 3.924, "b": 26.767, "c": 5.657}, "sites": [["Sr", "4a", 0, 0.052, 0], ["Sr", "4a", 0, 0.2103, 0.4463], ["Nb", "4a", 0, 0.3392, 0.4748], ["Nb", "4a", 0, 0.4431, 0.998], ["O", "4a", 0, 0.0478, 0.521], ["O", "4a", 0, 0.1502, 0.0034], ["O", "4a", 0, 0.2874, 0.6917], ["O", "4a", 0, 0.2991, 0.2167], ["O", "4a", 0, 0.3924, 0.7833], ["O", "4a", 0, 0.4066, 0.295], ["O", "4a", 0, 0.4939, 0.7488]], "relaxed_in": "HSEsol", "starting_structure": "a measured one from the Crystallography Open Database", "before_relaxation": {"space_group": "Cmc2_1", "cell": {"a": 3.933, "b": 26.726, "c": 5.683}, "sites": [["Sr", "4a", 0, 0.0516, 0], ["Sr", "4a", 0, 0.2059, 0.437], ["Nb", "4a", 0, 0.3381, 0.4685], ["Nb", "4a", 0, 0.4423, 0.9971], ["O", "4a", 0, 0.05, 0.5283], ["O", "4a", 0, 0.15, 0.0103], ["O", "4a", 0, 0.287, 0.6873], ["O", "4a", 0, 0.299, 0.2033], ["O", "4a", 0, 0.387, 0.8023], ["O", "4a", 0, 0.408, 0.2983], ["O", "4a", 0, 0.493, 0.7493]]}}, "values": {"volume_Å3_per_atom": 13.5, "density_g_per_cm3": 5.29, "formation_energy_eV_per_atom": -3.11, "band_gap_eV": 4.14, "least_direct_gap_eV": 4.27, "magnetic_order": "none"}, "measured": ["Measured at an unlisted temperature: a = 3.933 Å, b = 26.726 Å and c = 5.683 Å (Ishizawa et al., Acta Crystallographica B 31, 1912, 1975; COD 2106522). The relaxed volume is 0.5% smaller. In the measured cell, the relaxed fractional coordinates put every atom within 0.18 Å of its measured place."], "notes_on_the_results": {"notes": ["Relaxed Sr₂Nb₂O₇: space group Cmc2_1, 22 atoms in the primitive cell, 13.50 Å³ per atom, 5.29 g/cm³", "Neighbours: Sr1 has 12 O at 2.54 to 2.95 Å [SrO₁₂ cuboctahedron]. Sr2 has 7 O at 2.43 to 2.98 Å [3 more O at 3.50 to 3.54 Å]. Nb1 and Nb2 have 6 O at 1.81 to 2.25 Å [NbO₆ octahedron, uneven bonds, angles 80 to 102°]. O1 has 2 Nb at 1.98 Å (164° apart) and 3 Sr (1 at 2.67, 1 at 2.71 and 1 at 2.95 Å). O2 has 2 Nb at 1.99 Å (161° apart) and 2 Sr at 2.63 and 2.98 Å. O3 and O4 have 1 Nb at 1.81 to 1.85 Å and 3 Sr at 2.43 to 2.71 Å. O5 has 2 Nb at 1.82 and 2.25 Å (171° apart) and 2 Sr at 2.94 Å. O6 has 2 Nb at 1.94 and 2.07 Å (150° apart) and 2 Sr at 2.54 Å. O7 has 2 Nb at 1.96 and 2.20 Å (174° apart) and 4 Sr (2 at 2.71 and 2 at 2.88 Å). The shortest Sr–Nb distance is 3.44 Å, Nb–Nb 3.87 Å and Sr–Sr 3.92 Å.", "Formation energy: −3.110 eV per atom, from fcc Sr (space group Fm-3m, ferromagnetic in the lowest state that our search found in HSEsol, unlike the real metal), bcc Nb (space group Im-3m) and O₂ molecules.", "Magnetism: no moments.", "r²SCAN had relaxed the crystal to 13.88 Å³ per atom.", "Band gap (HSEsol): 4.14 eV, indirect, from the zone-boundary point k = (0.5, 0.5, 0) to Γ. The least direct gap is 4.27 eV, at Γ. On this structure r²SCAN's gap is 3.21 eV, and its least direct gap is 3.32 eV. Here k is in the reciprocal axes of the conventional cell."]}, "run_times": {"this_calculation": ["r²SCAN single point, 3 runs (22 atoms): from 9 s (15 k-points) to 28 s (160 k-points) on 4 vCPUs (AMD EPYC), summing to 55 s.", "r²SCAN single point (22 atoms, 160 k-points): 39 s on 16 vCPUs (AMD EPYC).", "r²SCAN relaxation (22 atoms, 40 k-points, 8 steps): 25 s on 4 vCPUs (AMD EPYC 9R45).", "HSEsol relaxation (22 atoms, 15 k-points, 10 steps): 4.4 min on 16 vCPUs (AMD EPYC).", "r²SCAN single point with band energies (22 atoms, 40 k-points, bands at 62 k-points): 12 s on 16 vCPUs (AMD EPYC).", "r²SCAN single point with band energies (22 atoms, 40 k-points, bands at 16 k-points): 22 s on 4 vCPUs (AMD EPYC).", "HSEsol single point with band energies (22 atoms, 36 k-points, bands at 2 k-points): 54 s on 16 vCPUs (AMD EPYC).", "Together these used 1.8 vCPU-hours."]}}